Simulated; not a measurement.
{"formula": "MgZn6Mn12O24", "space_group": "P1", "property": "magnetic ground state among collinear orders", "method": {"name": "r²SCAN+U (U = 1.7 eV on Mn)", "program": "dft", "known_error": "On oxides and halides with a U in our tests, it told rightly whether a magnet has a net moment or is an antiferromagnet in 158 of 184, missed measured ordered moments by 0.3 μB on average, and gave an order to 10 of 11 that really have none. Its competing phases and elements may have used any of our builds. Put on one zero, their energies agreed within 0.13 meV per atom in nine of ten, but about one magnetic run in fifty ended in another state."}, "notes": ["The moments are spins alone, and a site's is that within a sphere whose radius is about 0.4 of its atom's shortest bond.", "A label such as Mn1 counts that element's sites, in the structure's order.", "In our tests on oxides, the gap in r²SCAN with a U missed measured ones by 0.5 eV on average, and was about as often too wide as too narrow."], "caution": "Some of these results are doubtful; see the notes after them.", "structure": {"cell": {"a": 5.888, "b": 6.079, "c": 14.736, "alpha": 93.85, "beta": 92.09, "gamma": 117.29}, "sites": [["Mg", "1a", -0.0051, -0.0023, -0.0008], ["Zn", "1a", 0.4099, 0.2057, 0.9363], ["Zn", "1a", 0.6331, 0.8279, 0.2908], ["Zn", "1a", 0.6539, 0.8221, 0.662], ["Zn", "1a", 0.9609, 0.4881, 0.3796], ["Zn", "1a", 0.9812, 0.4954, 0], ["Zn", "1a", 0.9963, 0.4862, 0.6172], ["Mn", "1a", 0.1082, 0.8154, 0.1759], ["Mn", "1a", 0.1235, 0.3268, 0.174], ["Mn", "1a", 0.3061, 0.1647, 0.3343], ["Mn", "1a", 0.3288, 0.1698, 0.707], ["Mn", "1a", 0.3544, 0.6893, 0.8314], ["Mn", "1a", 0.4777, 0.9784, 0.498], ["Mn", "1a", 0.479, 0.4833, 0.4991], ["Mn", "1a", 0.5471, 0.8036, 0.051], ["Mn", "1a", 0.625, 0.3207, 0.1631], ["Mn", "1a", 0.8525, 0.6768, 0.825], ["Mn", "1a", 0.856, 0.178, 0.8254], ["Mn", "1a", 0.9766, 0.9775, 0.4987], ["O", "1a", 0.0515, 0.5108, 0.754], ["O", "1a", 0.1361, 0.302, 0.9226], ["O", "1a", 0.1524, 0.8462, 0.4199], ["O", "1a", 0.1695, 0.3235, 0.4142], ["O", "1a", 0.166, 0.8276, 0.9119], ["O", "1a", 0.2315, 0.6185, 0.1073], ["O", "1a", 0.3078, 0.1319, 0.569], ["O", "1a", 0.3334, 0.1639, 0.0763], ["O", "1a", 0.3391, 0.6506, 0.5729], ["O", "1a", 0.4315, 0.9938, 0.2483], ["O", "1a", 0.4531, 0.4702, 0.2376], ["O", "1a", 0.5254, 0.5391, 0.7599], ["O", "1a", 0.537, 0.0095, 0.7556], ["O", "1a", 0.6072, 0.311, 0.4162], ["O", "1a", 0.6538, 0.8384, 0.4225], ["O", "1a", 0.6531, 0.8416, 0.92], ["O", "1a", 0.7323, 0.3819, 0.8948], ["O", "1a", 0.7954, 0.6457, 0.5746], ["O", "1a", 0.8072, 0.1228, 0.5739], ["O", "1a", 0.817, 0.1787, 0.0896], ["O", "1a", 0.8355, 0.7027, 0.0796], ["O", "1a", 0.9199, 0.4853, 0.2447], ["O", "1a", 0.9757, 0.9729, 0.7605], ["O", "1a", 0.9983, 0.0265, 0.2445]], "relaxed_in": "r²SCAN+U (U = 1.7 eV on Mn)", "starting_structure": "a calculated one from the Materials Project"}, "values": {"magnetic_order": "ferrimagnetic", "kind_of_order_is_decided_in_this_method": true, "net_moment_μB_per_formula_unit": 0.0, "site_moments_μB": {"Mn1": 3.35, "Mn2": 3.34, "Mn3": -3.3, "Mn4": -4.02, "Mn5": 3.29, "Mn6": -3.38, "Mn7": 3.3, "Mn8": 3.88, "Mn9": -3.29, "Mn10": -3.35, "Mn11": -3.33, "Mn12": 3.35, "O1": -0.13, "O2": 0.03, "O3": -0.05, "O4": 0.04, "O7": 0.04, "O8": 0.08, "O9": -0.06, "O10": -0.04, "O11": -0.05, "O13": 0.04, "O14": -0.04, "O15": 0.04, "O16": -0.06, "O18": 0.04, "O22": 0.14}, "list_of_orders": [{"order": "the ground state's order (spins opposed in all of the Mn3–Mn7 pairs at 2.85 Å, all of the Mn6–Mn7 pairs at 3.01 Å, none of the Mn11–Mn4 pairs at 3.35 Å, all of the Mn12–Mn4 pairs at 3.47 Å, none of the Mn2–Mn8 pairs at 3.50 Å, all of the Mn10–Mn8 pairs at 4.04 Å and all of the Mn11–Mn8 pairs at 4.16 Å)", "energy_meV_per_magnetic_atom": -22}, {"order": "spins opposed in all of the Mn3–Mn7 pairs at 2.85 Å, all of the Mn6–Mn7 pairs at 3.01 Å, all of the Mn11–Mn4 pairs at 3.35 Å, all of the Mn12–Mn4 pairs at 3.47 Å, none of the Mn2–Mn8 pairs at 3.50 Å, all of the Mn10–Mn8 pairs at 4.04 Å and all of the Mn11–Mn8 pairs at 4.16 Å", "energy_meV_per_magnetic_atom": -21}, {"order": "spins opposed in all of the Mn3–Mn7 pairs at 2.85 Å, none of the Mn6–Mn7 pairs at 3.01 Å, none of the Mn11–Mn4 pairs at 3.35 Å, none of the Mn12–Mn4 pairs at 3.47 Å, none of the Mn2–Mn8 pairs at 3.50 Å, all of the Mn10–Mn8 pairs at 4.04 Å and all of the Mn11–Mn8 pairs at 4.16 Å", "energy_meV_per_magnetic_atom": -21}, {"order": "parallel spins", "energy_meV_per_magnetic_atom": 0}]}, "ground_state": {"method": "r²SCAN+U", "program": "dft", "energy_above_hull_meV_per_atom": 77}, "notes_on_the_results": {"notes": ["By their coarse meshes of k-points, the list's energies can be several meV off.", "Spins are opposed in all of the Mn3–Mn7 pairs at 2.84 Å and in all of the Mn1–Mn3 pairs at 2.86 Å.", "This is the lowest state found from 52 collinear starts. The list's distances and energies, per Mn, are from rougher runs with fewer k-points, on the structure relaxed from parallel spins. With the two compared states relaxed and with the full k-points, this state lies 24 meV per Mn below parallel spins. The list leaves out further states, from −20 up.", "The electrons with a U may settle in several states, and this is the lowest that a search found in this cell."]}}